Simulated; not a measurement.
{"series": "The ions of HfCl₄₋ₙ(OEt)ₙ, in the gas", "what_changes": "the number of Cl ligands that OEt replaces, n", "about": "These values are gathered from the members' own records, and the series may have further members that aren't given here. A pair of members is compared in the methods that have both. The methods disagree on it if two put it in opposite orders, each by more than any stated margin, and it's otherwise too close to tell if one is within that margin. Signs are counted likewise. A percentage is null where the mean size is within the margin. Agreement between methods doesn't show that they're right.", "quantities": [{"quantity": "the vertical ionisation energy, in eV", "methods_and_checks": ["Single points in PySCF, in a triple-zeta basis with diffuse functions (quadruple zeta for CCSD(T)), on ωB97X-D3(BJ) structures, with a shared spin–orbit shift and, unless the value is vertical, zero-point energy. A member may never have been made. The check that follows covers only the members that are marked as within it. On 24 measured vertical ionisation energies of transition metals' compounds (d⁰ and d¹⁰ halides and oxides, metallocenes and two carbonyls), ωB97M-V is off by a mean of 0.22 eV (2.3%), which passes the limit of 5% that was set beforehand, as do its trends."], "members": [{"member": "HfCl4", "ωB97M-V": 11.99, "PBE0-D3(BJ)": 11.47, "r²SCAN-D4": 11.15, "B2GP-PLYP-D3(BJ)": 11.83, "CCSD(T)": 12.06}, {"member": "HfCl3(OEt)", "ωB97M-V": 11.13, "PBE0-D3(BJ)": 10.66, "r²SCAN-D4": 10.29, "B2GP-PLYP-D3(BJ)": 11.28, "CCSD(T)": 11.32}, {"member": "Hf(OEt)4", "ωB97M-V": 9.46, "PBE0-D3(BJ)": 8.82, "r²SCAN-D4": 8.34, "B2GP-PLYP-D3(BJ)": 9.33}], "agreement": {"margin": 0.05, "all methods": {"on_each_member's_sign": {"agree": 3, "disagree": 0}, "on_each_pair's_order": {"agree": 3, "disagree": 0}}, "PBE0-D3(BJ) against ωB97M-V": {"on_each_member's_sign": {"agree": 3, "disagree": 0}, "on_each_pair's_order": {"agree": 3, "disagree": 0}, "mean_difference": -0.543, "mean_absolute_difference_as_percent_of_the_mean_size": 5.0, "mean_absolute_difference_in_changes_between_members_as_percent_of_their_mean_size": 6.7}, "r²SCAN-D4 against ωB97M-V": {"on_each_member's_sign": {"agree": 3, "disagree": 0}, "on_each_pair's_order": {"agree": 3, "disagree": 0}, "mean_difference": -0.933, "mean_absolute_difference_as_percent_of_the_mean_size": 8.6, "mean_absolute_difference_in_changes_between_members_as_percent_of_their_mean_size": 11.1}, "B2GP-PLYP-D3(BJ) against ωB97M-V": {"on_each_member's_sign": {"agree": 3, "disagree": 0}, "on_each_pair's_order": {"agree": 3, "disagree": 0}, "mean_difference": -0.0467, "mean_absolute_difference_as_percent_of_the_mean_size": 1.4, "mean_absolute_difference_in_changes_between_members_as_percent_of_their_mean_size": 12.3}, "CCSD(T) against ωB97M-V": {"on_each_member's_sign": {"agree": 2, "disagree": 0}, "on_each_pair's_order": {"agree": 1, "disagree": 0}, "mean_difference": 0.13, "mean_absolute_difference_as_percent_of_the_mean_size": 1.1, "mean_absolute_difference_in_changes_between_members_as_percent_of_their_mean_size": 14.0}}}, {"quantity": "the adiabatic ionisation energy, in eV", "methods_and_checks": ["Single points in PySCF, in a triple-zeta basis with diffuse functions (quadruple zeta for CCSD(T)), on ωB97X-D3(BJ) structures, with a shared spin–orbit shift and, unless the value is vertical, zero-point energy. A member may never have been made. Each ion has the lowest form that any start reached. Other isomers weren't searched for, and may lie lower. The check that follows covers only the members that are marked as within it. On 23 measured adiabatic ionisation energies of transition metals' compounds (small oxides, carbonyls, Cp compounds and three monofluorides), ωB97M-V is off by a mean of 0.22 eV (2.9%), which passes the limit of 5% that was set beforehand, as do its trends."], "members": [{"member": "HfCl4", "ωB97M-V": 11.42, "PBE0-D3(BJ)": 11.23, "r²SCAN-D4": 11.2, "B2GP-PLYP-D3(BJ)": 11.41, "CCSD(T)": 11.51}, {"member": "HfCl3(OEt)", "ωB97M-V": 10.33, "PBE0-D3(BJ)": 10.13, "r²SCAN-D4": 10.01, "B2GP-PLYP-D3(BJ)": 10.48, "CCSD(T)": 10.56}, {"member": "Hf(OEt)4", "note": "In r²SCAN-D4 the adiabatic ionisation energy is above the vertical one, by up to 0.13 eV in electronic energy, which a method's own lowest structures and states couldn't give. These are single points on ωB97X-D3(BJ)'s, so at least one of the two values is poor there.", "ωB97M-V": 8.82, "PBE0-D3(BJ)": 8.61, "r²SCAN-D4": 8.43, "B2GP-PLYP-D3(BJ)": 8.89}], "agreement": {"margin": 0.05, "all methods": {"on_each_member's_sign": {"agree": 3, "disagree": 0}, "on_each_pair's_order": {"agree": 3, "disagree": 0}}, "PBE0-D3(BJ) against ωB97M-V": {"on_each_member's_sign": {"agree": 3, "disagree": 0}, "on_each_pair's_order": {"agree": 3, "disagree": 0}, "mean_difference": -0.2, "mean_absolute_difference_as_percent_of_the_mean_size": 2.0, "mean_absolute_difference_in_changes_between_members_as_percent_of_their_mean_size": 0.8}, "r²SCAN-D4 against ωB97M-V": {"on_each_member's_sign": {"agree": 3, "disagree": 0}, "on_each_pair's_order": {"agree": 3, "disagree": 0}, "mean_difference": -0.31, "mean_absolute_difference_as_percent_of_the_mean_size": 3.0, "mean_absolute_difference_in_changes_between_members_as_percent_of_their_mean_size": 6.5}, "B2GP-PLYP-D3(BJ) against ωB97M-V": {"on_each_member's_sign": {"agree": 3, "disagree": 0}, "on_each_pair's_order": {"agree": 3, "disagree": 0}, "mean_difference": 0.07, "mean_absolute_difference_as_percent_of_the_mean_size": 0.8, "mean_absolute_difference_in_changes_between_members_as_percent_of_their_mean_size": 6.2}, "CCSD(T) against ωB97M-V": {"on_each_member's_sign": {"agree": 2, "disagree": 0}, "on_each_pair's_order": {"agree": 1, "disagree": 0}, "mean_difference": 0.16, "mean_absolute_difference_as_percent_of_the_mean_size": 1.5, "mean_absolute_difference_in_changes_between_members_as_percent_of_their_mean_size": 12.8}}}, {"quantity": "the adiabatic electron affinity, in eV", "methods_and_checks": ["Single points in PySCF, in a triple-zeta basis with diffuse functions (quadruple zeta for CCSD(T)), on ωB97X-D3(BJ) structures, with a shared spin–orbit shift and, unless the value is vertical, zero-point energy. A member may never have been made. Each ion has the lowest form that any start reached. Other isomers weren't searched for, and may lie lower. The check that follows covers only the members that are marked as within it. On 36 measured adiabatic electron affinities of transition metals' compounds (mostly oxides and carbonyls, with only two halides), ωB97M-V is off by a mean of 0.20 eV (9.8%), which passes the limit of 12% that was set beforehand, as do its trends."], "members": [{"member": "HfCl4", "ωB97M-V": 1.18, "PBE0-D3(BJ)": 1.12, "r²SCAN-D4": 1.12, "B2GP-PLYP-D3(BJ)": 1.07, "CCSD(T)": 1.14}, {"member": "HfCl3(OEt)", "ωB97M-V": 0.62, "PBE0-D3(BJ)": 0.59, "r²SCAN-D4": 0.61, "B2GP-PLYP-D3(BJ)": 0.52, "CCSD(T)": 0.6}, {"member": "Hf(OEt)4", "note": "In ωB97M-V the anion lies above the neutral and a free electron, so it's at best metastable.", "ωB97M-V": -0.73, "PBE0-D3(BJ)": -0.7, "r²SCAN-D4": -0.59, "B2GP-PLYP-D3(BJ)": -0.78}], "agreement": {"margin": 0.05, "all methods": {"on_each_member's_sign": {"agree": 3, "disagree": 0}, "on_each_pair's_order": {"agree": 3, "disagree": 0}}, "PBE0-D3(BJ) against ωB97M-V": {"on_each_member's_sign": {"agree": 3, "disagree": 0}, "on_each_pair's_order": {"agree": 3, "disagree": 0}, "mean_difference": -0.02, "mean_absolute_difference_as_percent_of_the_mean_size": 4.7, "mean_absolute_difference_in_changes_between_members_as_percent_of_their_mean_size": 4.7}, "r²SCAN-D4 against ωB97M-V": {"on_each_member's_sign": {"agree": 3, "disagree": 0}, "on_each_pair's_order": {"agree": 3, "disagree": 0}, "mean_difference": 0.0233, "mean_absolute_difference_as_percent_of_the_mean_size": 8.3, "mean_absolute_difference_in_changes_between_members_as_percent_of_their_mean_size": 10.5}, "B2GP-PLYP-D3(BJ) against ωB97M-V": {"on_each_member's_sign": {"agree": 3, "disagree": 0}, "on_each_pair's_order": {"agree": 3, "disagree": 0}, "mean_difference": -0.0867, "mean_absolute_difference_as_percent_of_the_mean_size": 10.3, "mean_absolute_difference_in_changes_between_members_as_percent_of_their_mean_size": 3.1}, "CCSD(T) against ωB97M-V": {"on_each_member's_sign": {"agree": 2, "disagree": 0}, "on_each_pair's_order": {"agree": 1, "disagree": 0}, "mean_difference": -0.03, "mean_absolute_difference_as_percent_of_the_mean_size": 3.3, "mean_absolute_difference_in_changes_between_members_as_percent_of_their_mean_size": 3.6}}}, {"quantity": "the peak of the total cross section for ionisation by electrons, in Å²", "methods_and_checks": ["The binary-encounter-Bethe (BEB) model, on PySCF's Hartree–Fock orbitals with its threshold moved to DFT's ionisation energy, or on G₀W₀'s levels from ωB97X-D3(BJ). Both have core potentials beyond Ne. On 1 measured peak cross section of a transition metal's compound, BEB on Hartree–Fock's levels is off by 0.30 Å² (2.0%), but that is too few to judge."], "members": [{"member": "HfCl4", "BEB on Hartree–Fock's levels": 15.4, "BEB on G₀W₀'s levels": 17.0}, {"member": "HfCl3(OEt)", "BEB on Hartree–Fock's levels": 19.0, "BEB on G₀W₀'s levels": 21.3}, {"member": "Hf(OEt)4", "BEB on Hartree–Fock's levels": 31.4, "BEB on G₀W₀'s levels": 35.7}], "agreement": {"BEB on G₀W₀'s levels against BEB on Hartree–Fock's levels": {"on_each_member's_sign": {"agree": 3, "disagree": 0}, "on_each_pair's_order": {"agree": 3, "disagree": 0}, "mean_difference": 2.73, "mean_absolute_difference_as_percent_of_the_mean_size": 12.5, "mean_absolute_difference_in_changes_between_members_as_percent_of_their_mean_size": 16.9}}}, {"quantity": "the mean static electronic polarisability, in Å³", "methods_and_checks": ["ωB97M-V without its VV10 term, in PySCF, with all electrons in x2c-TZVPPall and diffuse functions. The polarisability is the electronic part alone, from the dipole in small static fields. The check that follows covers only the members that are marked as within it. On 16 measured polarisabilities (of hydrides, halides, three metallocenes and OsO4), ωB97M-V is off by a mean of 0.31 Å³ (3.6%), which passes the limit of 6% that was set beforehand, as do its trends."], "members": [{"member": "HfCl4", "ωB97M-V": 13.9}, {"member": "HfCl3(OEt)", "ωB97M-V": 16.4}, {"member": "Hf(OEt)4", "ωB97M-V": 23.8}]}]}